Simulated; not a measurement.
{"formula": "Rb4Sc3UTe8", "space_group": "R-3m", "property": "orbital make-up of the electronic states", "method": {"name": "r²SCAN+rVV10, with Löwdin's projections of the states", "program": "our DFT code", "known_error": "In our tests on 61 crystals, our DFT code and VASP agreed within 0.05 eV on a centre and 1 point on a share nine times in ten, but another choice of orbitals often changes a share by 10 to 60% of itself, and typically moves a centre by 0.1 eV, or by 0.3 for an early metal's d and 0.7 for a metal's p."}, "notes": ["Our DFT code projects the states on free atoms' orbitals, made orthogonal by Löwdin's method, and our own script averages over energy, so counts and shares are approximate.", "A shell's centre is the mean energy of the middle 80% of its filled states, over all its element's atoms, and its marks are the means around their 10% and 90% points. Its count includes its share of the bonds, so a formally empty shell has one too.", "Energies are from the valence-band top, and states are counted down to −12 eV, or −17 for Rb 4p, Sc 3d, U 6d, Te 5s and Te 5p. A shell may have gaps between its marks, so its centre is a mean and needn't be a level. Weight in a distant band can pull a mark far out, and the centre too.", "In reality the 5f states of U are much changed by spin–orbit coupling and by correlation, which are left out, so their figures are only a rough guide.", "The shares of the highest filled and the lowest empty state are means over any states that are degenerate with them. Those within 0.3 eV can differ, since a flatter band nearby can outweigh that state.", "The rest of the states lies in shells that aren't named, such as most elements' outer s, or in no orbital, as between the atoms. Most metals' empty p shells aren't projected on, so their neighbours' counts and shares take in part of that weight.", "The d shells of Sc and U are wide enough to take in part of the neighbours' states, so their weight in the filled states can be too high.", "These states are calculated without spin–orbit coupling, which would split Rb 4p and Te 5p.", "The remaining notes are on the crystal's structure and ground state.", "A partly filled 5f shell has several states in r²SCAN, and a calculation can end in one that is up to 0.1 eV per atom above the lowest, with another gap and another ranking of the magnetic orders.", "The ground state's moments on uranium are the spins alone, without the orbital moments that spin–orbit coupling brings. The real moments on uranium, and their order, may be quite different, or they may vanish.", "With spin–orbit coupling a gap in r²SCAN+rVV10 is usually too narrow, so it needn't be nearer the real one than the gap without.", "r²SCAN+rVV10 can choose the wrong magnetic order, or give one to a crystal that really has none."], "caution": "The crystal's structure or ground state is in some doubt; see the notes after the results.", "values": {"filled_shells": {"Rb 4p": {"electrons_per_atom": 6.0, "centre_eV": -12.54, "lower_mark_eV": -12.8, "upper_mark_eV": -12.0}, "Sc 3d": {"electrons_per_atom": 1.6, "centre_eV": -2.98, "lower_mark_eV": null, "upper_mark_eV": -2.1}, "U 6d": {"electrons_per_atom": 2.1, "centre_eV": null, "lower_mark_eV": null, "upper_mark_eV": -2.3}, "U 5f": {"electrons_per_atom": 3.2, "centre_eV": -0.22, "lower_mark_eV": -1.7, "upper_mark_eV": -0.1}, "Te 5s": {"electrons_per_atom": 1.8, "centre_eV": -11.32, "lower_mark_eV": -12.2, "upper_mark_eV": -10.8}, "Te 5p": {"electrons_per_atom": 4.8, "centre_eV": -2.96, "lower_mark_eV": -4.2, "upper_mark_eV": -1.9}}, "shares_within_0.3_eV_of_the_valence_band_top_percent": {"U 5f": 92, "Sc 3d": 4, "Te 5p": 3, "the rest": 1}, "shares_within_0.3_eV_of_the_conduction_band_bottom_percent": {"Sc 3d": 70, "U 6d": 10, "Te 5p": 6, "U 5f": 2, "the rest": 12}, "shares_of_the_highest_filled_state_percent": {"U 5f": 92, "Te 5p": 7}, "shares_of_the_lowest_empty_state_percent": {"Sc 3d": 67, "U 6d": 14, "Te 5p": 5, "the rest": 14}, "other_spins_edge_below_the_valence_band_top_eV": 1.14, "other_spins_edge_above_the_conduction_band_bottom_eV": 0.08, "top_and_bottom_have_opposite_spins": false}, "structure": {"cell": {"a": 8.769, "c": 25.236}, "sites": [["Rb", "3a", 0, 0, 0], ["Rb", "9e", 0.5, 0, 0], ["Sc", "9d", 0.5, 0, 0.5], ["U", "3b", 0, 0, 0.5], ["Te", "6c", 0, 0, 0.2299], ["Te", "18h", 0.1588, 0.8412, 0.101]], "relaxed_in": "r²SCAN+rVV10", "starting_structure": "a calculated one from the Alexandria database"}, "ground_state": {"method": "r²SCAN+rVV10", "program": "our DFT code", "energy_above_hull_meV_per_atom": 13, "magnetic_order": "ferromagnetic", "kind_of_order_is_decided_in_this_method": false}, "notes_on_the_results": {"notes": ["Part of U 6d lies far down, among the s bands, which pull its lower mark down to −11.3 eV, and can pull its centre too, which comes out at −4.20 eV, so neither is given as a value.", "Part of Sc 3d lies far down, among the s bands, which pull its lower mark down to −7.1 eV, so that isn't given as a value.", "The highest energy at which Rb 4p holds most of the states is −12.25 eV, and the next band begins 0.05 eV above that.", "The remaining notes are on the crystal's structure and ground state.", "The magnetic order is undecided, since the lowest states are too close to rank with confidence.", "In r²SCAN+rVV10, a gap as narrow as this crystal's is often half the real one, or less."]}, "run_times": {"this_property": ["Our DFT code, r²SCAN+rVV10 single point with density of states (16 atoms, 4×4×4 k-mesh, 8×8×8 k-mesh for the density of states, spin-polarised): 2.7 min on 16 vCPUs (Intel Xeon)."]}}